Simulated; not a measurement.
{"formula": "Ba3MgRu2O9", "space_group": "P6_3/mmc", "property": "surface energy and band edges", "of": {"face": "(1 0 -1 0)", "termination": "Ba2O2 (out of Ba2Ru2O2), with 2 O at 0.89 Å, 2 Ru (out of Ba2Ru2O2) at 1.64 Å and 4 O at 2.45 Å beneath it as cut"}, "method": {"name": "r²SCAN on a slab, with HSE06 for the band edges that are marked so", "program": "dft", "known_error": "Magnets with a gap are untested, and on ten faces of other crystals ionisation energies were on average 0.8 eV too low in r²SCAN and 0.4 eV off in HSE06, and up to 1.7 and 1.1 too low."}, "notes": ["The slab was started in the crystal's magnetic order, and no other was tried at the face.", "The moments are sizes, for each element's outermost atoms, however deep those lie. Each is within a sphere whose radius is about 0.4 of its atom's shortest bond, so a change in that bond at the face changes the value by that alone.", "The cut isn't flat, but goes round some atoms.", "The cut breaks 39.1 Ba–O (2.89 to 2.94 Å) and 4.9 Mg–O (2.08 Å) bonds per nm², for the two new faces together.", "The slab's atoms weren't shaken in DFT, so any distortion that orders the orbitals at the face may have been missed. In our tests with a U on six faces whose ions have a choice of orbitals, shaking lowered two surface energies, by 12 and 23%.", "The slab is bare and stoichiometric. A learned potential (PET-OMat) chose its cut and starting positions, from which r²SCAN relaxed it, with its middle held. A reconstruction may have been missed.", "The remaining notes are on the crystal's structure and ground state.", "r²SCAN can choose the wrong magnetic order, or give one to a crystal that really has none."], "caution": "The crystal's structure or ground state is in some doubt; see the notes after the results.", "structure": {"cell": {"a": 5.773, "c": 14.167}, "sites": [["Ba", "2b", 0, 0, 0.25], ["Ba", "4f", "1/3", "2/3", 0.0905], ["Mg", "2a", 0, 0, 0], ["Ru", "4f", "1/3", "2/3", 0.6536], ["O", "6h", 0.5165, 0.033, 0.25], ["O", "12k", 0.1717, 0.3434, 0.5833]], "relaxed_in": "r²SCAN", "starting_structure": "a calculated one from the Materials Project", "slab": {"atoms": 150, "thickness_A": 25.0, "surface_cell": {"a": 5.77, "b": 14.17, "gamma": 90.0}}}, "values": {"surface_energy_J_per_m2": 1.22, "ionisation_energy_eV": 3.41, "electron_affinity_eV": 2.04, "ionisation_energy_hse06_eV": 4.35, "electron_affinity_hse06_eV": 1.67, "gap_at_face_eV": 1.37, "tensile_surface_stress_averaged_over_directions_N_per_m": 1.6, "outer_atoms_move_out_from_slab_middle_A": {"O": -0.02, "Ba": -0.23}, "moment_within_spheres_of_topmost_atoms_μB": {"Ru": 1.33}, "their_moment_within_spheres_in_the_crystal_μB": {"Ru": 1.4}}, "ground_state": {"method": "r²SCAN", "program": "dft", "energy_above_hull_meV_per_atom": 0, "magnetic_order": "antiferromagnetic"}, "notes_on_the_results": {"notes": ["Another cut of this face gives 1.08 J/m².", "The remaining notes are on the crystal's structure and ground state.", "Without a U, the gap in r²SCAN of a compound with moments on an open d shell can be several times too narrow.", "The ground state leaves out spin–orbit coupling, which is strong on Ru, and can change or remove the moments, and with them the order and any gap."]}, "run_times": {"this_property": ["The learned potential PET-OMat, first guess at the structure, which DFT may not use (30 atoms): 9 s on 4 vCPUs (AMD EPYC).", "The learned potential PET-OMat, screening and relaxations of candidate slabs, 5 runs: from 1.9 min (at most 96 atoms, 1 face) to 13 min (at most 200 atoms, 9 faces) on 16 vCPUs (AMD EPYC), summing to 25 min.", "r²SCAN relaxation in a fixed cell, 8 runs (spin-polarised, cell with vacuum): from 71 s (60 atoms, 6 k-points, 7 steps) to 6.2 min (90 atoms, 21 k-points, 5 steps) on 16 vCPUs (AMD EPYC), summing to 30 min.", "r²SCAN relaxation in a fixed cell (150 atoms, 21 k-points, spin-polarised, cell with vacuum, 6 steps): 9.1 min on 32 vCPUs (AMD EPYC).", "r²SCAN single point, 17 runs (spin-polarised): from 44 s (60 atoms, 6 k-points, cell with vacuum) to 8.5 min (90 atoms, 40 k-points, cell with vacuum) on 16 vCPUs (AMD EPYC), summing to 43 min.", "r²SCAN single point (150 atoms, 40 k-points, spin-polarised, cell with vacuum): 14 min on 32 vCPUs (Intel Xeon).", "r²SCAN single point, 2 runs (30 atoms, spin-polarised): 31 s (32 k-points) and 87 s (40 k-points) on 4 vCPUs (AMD EPYC).", "HSE06 single point (30 atoms, 32 k-points, spin-polarised): 71 s on 16 vCPUs (AMD EPYC).", "r²SCAN single point with band energies (30 atoms, 32 k-points, bands at 1 k-point, spin-polarised): 29 s on 4 vCPUs (AMD EPYC).", "r²SCAN single point with band energies, 3 runs (bands at 18 k-points, spin-polarised, cell with vacuum): from 8.0 min (120 atoms, 15 k-points) to 13 min (150 atoms, 10 k-points) on 16 vCPUs (AMD EPYC), summing to 34 min.", "HSE06 single point (90 atoms, 8 k-points, spin-polarised, cell with vacuum): 22 min on 32 vCPUs (Intel Xeon).", "HSE06 single point, 3 runs (spin-polarised, cell with vacuum): from 4.2 min (60 atoms, 6 k-points) to 18 min (90 atoms, 6 k-points) on 16 vCPUs (AMD EPYC), summing to 28 min.", "Together these used 67 vCPU-hours.", "These runs were for 5 cuts of its faces together."]}}